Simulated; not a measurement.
{"formula": "MgRu2Si", "space_group": "Cmcm", "property": "Bader charges", "method": {"name": "r²SCAN, with Bader's analysis of the density", "program": "our DFT code", "known_error": "In our tests on over 100 crystals, our DFT code's and VASP's mean charges of an element differed by 0.01 e in the median, and by about 0.3 e at most, in perchlorates, where our DFT code's match a calculation with all the electrons."}, "notes": ["A Bader charge is not an oxidation state: in a salt it's usually smaller, and in an alloy it also counts how the atoms share the space.", "Our own script averages the atoms' charges, and gives any maximum of the density on a bond between two like atoms of a non-metal or metalloid to those atoms.", "Electrons between the atoms, as in an electride, count as an atom's unless the density has a maximum there."], "caution": "The crystal's structure or ground state is in some doubt; see the notes after the results.", "structure": {"cell": {"a": 2.997, "b": 10.78, "c": 7.018}, "sites": [["Mg", "4c", 0, 0.025, 0.25], ["Ru", "8f", 0, 0.3602, 0.0223], ["Si", "4c", 0, 0.7689, 0.25]], "relaxed_in": "r²SCAN", "starting_structure": "a calculated one from the Open Quantum Materials Database"}, "values": {"mean_charges_e": {"Mg": 1.59, "Ru": -1.18, "Si": 0.77}, "mean_basin_volumes_Å3": {"Mg": 5.2, "Ru": 20.4, "Si": 10.6}}, "ground_state": {"method": "r²SCAN", "program": "our DFT code", "energy_above_hull_meV_per_atom": 21, "magnetic_order": "none"}, "notes_on_the_results": {"notes": ["The remaining notes are on the crystal's structure and ground state.", "Learned potentials relaxed some other structures of this formula and put them higher, and DFT didn't calculate them, so one may still be lower."]}, "run_times": {"this_property": ["Our DFT code, r²SCAN single point with Bader charges (8 atoms, 864 k-points): 35 s on 4 vCPUs (AMD EPYC)."]}}